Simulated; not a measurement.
{"formula": "Zr4FeZn", "space_group": "P4/mcc", "property": "magnetic moments under pressure", "method": {"name": "r²SCAN, from cells of slightly less and more volume with the shape and atoms relaxed, at 0 K", "program": "dft", "known_error": "In our tests of r²SCAN on three strongly magnetic metals, the net moment's fall with pressure was within 12% of the measured one in two of them, but three times too small in YFe₂, and in 29 crystals whose d ln m/d ln V was 1 or more, another meta-GGA found no magnetic order in half, and typically differed by a factor of two in the rest."}, "notes": ["The remaining notes are on the crystal's structure and ground state.", "r²SCAN puts the magnetic metals Cr, Fe and Co too low in energy beside many of their compounds, so one that has been made can seem unstable, most of all where that element is among its competing phases.", "r²SCAN can give a metal moments that are too large, or that the real one lacks, and can choose the wrong order."], "values": {"log_moment_slope_with_log_volume": 2.57, "hydrostatic_bulk_modulus_GPa": 99.3}, "structure": {"cell": {"a": 6.673, "c": 5.288}, "sites": [["Zr", "8m", 0.1514, 0.331, 0], ["Fe", "2a", 0, 0, 0.25], ["Zn", "2c", 0.5, 0.5, 0.25]], "relaxed_in": "r²SCAN", "starting_structure": "a calculated one from the Alexandria database"}, "ground_state": {"method": "r²SCAN", "program": "dft", "energy_above_hull_meV_per_atom": 57, "magnetic_order": "antiferromagnetic"}, "notes_on_the_results": {"notes": ["With 2% less and more volume (steps of 0.02 in ln V), and the shape and atoms relaxed, in the same magnetic order, the pressure changes by +2.02 and −1.95 GPa, which is a bulk modulus of 99.3 GPa. Each 1% of volume changes a by 0.26% and c by 0.49%.", "The integral of the spin density's size, which is 0.70 μB per atom, changes by −5.63% when squeezed and by +4.66% when stretched, so d ln m/d ln V is 2.57."]}, "run_times": {"this_property": ["r²SCAN relaxation in a fixed cell, 7 runs (24 atoms, 192 k-points, spin-polarised): from 28 s (1 step) to 2.2 min (2 steps) on 16 vCPUs, summing to 7.5 min."]}}